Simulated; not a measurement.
{"formula": "CaLa2Al2", "space_group": "Cmmm", "property": "Bader charges", "method": {"name": "r²SCAN, with Bader's analysis of the density", "program": "our DFT code", "known_error": "In our tests on over 100 crystals, our DFT code's and VASP's mean charges of an element differed by 0.01 e in the median, and by about 0.3 e at most, in perchlorates, where our DFT code's match a calculation with all the electrons."}, "notes": ["A Bader charge is not an oxidation state: in a salt it's usually smaller, and in an alloy it also counts how the atoms share the space.", "Our own script averages the atoms' charges, and gives any maximum of the density on a bond between two like atoms of a non-metal or metalloid to those atoms.", "Electrons between the atoms, as in an electride, count as an atom's unless the density has a maximum there.", "The remaining notes are on the crystal's structure and ground state.", "r²SCAN can give a metal moments that are too large, or that the real one lacks, and can choose the wrong order."], "values": {"mean_charges_e": {"Ca": 0.64, "La": 0.98, "Al": -1.28}, "mean_basin_volumes_Å3": {"Ca": 31.0, "La": 32.8, "Al": 32.9}, "electrons_outside_the_atoms_per_formula_unit": 0.03}, "structure": {"cell": {"a": 4.35, "b": 16.235, "c": 4.615}, "sites": [["Ca", "2a", 0, 0, 0], ["La", "4j", 0, 0.3529, 0.5], ["Al", "4i", 0, 0.2037, 0]], "relaxed_in": "r²SCAN", "starting_structure": "a calculated one from the Alexandria database"}, "ground_state": {"method": "r²SCAN", "program": "our DFT code", "energy_above_hull_meV_per_atom": 66, "magnetic_order": "ferromagnetic", "kind_of_order_is_decided_in_this_method": false}, "notes_on_the_results": {"notes": ["The density has maxima away from the nuclei, whose 0.03 electrons per formula unit belong to no atom."]}, "run_times": {"this_property": ["Our DFT code, r²SCAN single point with Bader charges (5 atoms, 540 k-points, spin-polarised): 2.1 min on 4 vCPUs (Intel Xeon)."]}}